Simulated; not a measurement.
{"formula": "BiSCl", "space_group": "Pnma", "property": "relaxed structure and ground state", "method": {"name": "optB88-vdW", "program": "VASP 6.6.1", "in_general": "The crystal is relaxed with density functional theory in VASP, a plane-wave PAW code, using optB88-vdW, a nonlocal van der Waals functional, with spin. DFT starts from a learned potential's guess (PET-MAD or PET-OMat) where that lies near the starting structure, and from the starting structure too where the guess goes far. A few collinear magnetic orders are tried wherever a moment survives, and the relaxation keeps the starting symmetry unless such an order lowers it. All this is at 0 K, for perfectly ordered crystals, without zero-point energy, spin–orbit coupling or a Hubbard U. VASP gives the energies, forces and stresses, and our own optimiser moves the atoms and the cell, with the stress corrected for the finite cutoff.", "caveats": ["Spin–orbit coupling, which is left out, may narrow this gap. In our tests on 266 insulators with bismuth, pooled over methods from PBE and r²SCAN to hybrids and G₀W₀, it took 0.45 eV off the gap in the median, and up to 1.7."]}, "structure": {"cell": {"a": 7.862, "b": 4.022, "c": 9.952}, "sites": [["Bi", "4c", 0.1409, 0.25, 0.1343], ["S", "4c", 0.3212, 0.25, 0.4501], ["Cl", "4c", 0.0169, 0.25, 0.6894]], "relaxed_in": "optB88-vdW", "starting_structure": "a measured one from the Crystallography Open Database", "before_relaxation": {"space_group": "Pnma", "cell": {"a": 7.751, "b": 3.995, "c": 9.992}, "sites": [["Bi", "4c", 0.1397, 0.25, 0.1323], ["S", "4c", 0.3214, 0.25, 0.4514], ["Cl", "4c", 0.0194, 0.25, 0.6927]]}}, "values": {"volume_Å3_per_atom": 26.22, "density_g_per_cm3": 5.84, "formation_energy_eV_per_atom": -0.803, "band_gap_eV": 1.81, "least_direct_gap_eV": 1.89, "magnetic_order": "none"}, "measured": ["Measured at an unlisted temperature: a = 7.751 Å, b = 3.995 Å and c = 9.992 Å (Voutsas and Rentzeperis, Zeitschrift für Kristallographie 152, 109, 1980; COD 8103601). The relaxed volume is 1.7% larger. In the measured cell, the relaxed fractional coordinates put every atom within 0.04 Å of its measured place."], "notes_on_the_results": {"notes": ["Relaxed BiSCl: space group Pnma, 12 atoms in the primitive cell, 26.22 Å³ per atom, 5.84 g/cm³", "Neighbours: Bi has 3 S (1 at 2.65 and 2 at 2.74 Å) and 4 Cl (2 at 2.94 and 2 at 3.40 Å) [1 more S at 3.45 Å]. S has 3 Bi (1 at 2.65 and 2 at 2.74 Å). Cl has 4 Bi (2 at 2.94 and 2 at 3.40 Å, the nearest two 86° apart).", "The strongest bonds, judged by their lengths, form chains, and the shortest contact between those is S–Cl at 3.38 Å.", "Formation energy: −0.803 eV per atom, from rhombohedral Bi (space group R-3m), orthorhombic S₈ (space group Fddd) and Cl₂ molecules.", "Magnetism: no moments survive from a start with parallel spins.", "Band gap (optB88-vdW): 1.81 eV, indirect, from a point near k = (0, 0.17, 0) to Γ. At their nearest, the two edges' k-points lie 0.26 Å⁻¹ apart. The least direct gap is 1.89 eV, at Γ. Spin–orbit coupling, which is left out, may narrow this gap. In our tests on 266 insulators with bismuth, pooled over methods from PBE and r²SCAN to hybrids and G₀W₀, it took 0.45 eV off the gap in the median, and up to 1.7. Here k is in the reciprocal axes of the conventional cell."]}, "run_times": {"this_calculation": ["VASP, optB88-vdW single point (12 atoms, 16 k-points, spin-polarised, light settings): 52 s on 16 vCPUs (AMD EPYC).", "The learned potential PET-OMat, finite-difference Hessian to precondition DFT's relaxation, 2 runs (12 atoms): 11 s each on 4 vCPUs (AMD EPYC).", "VASP, optB88-vdW relaxation, 2 runs (12 atoms): 3.4 min (72 k-points, 3 steps) and 7.4 min (16 k-points, 8 steps) on 16 vCPUs.", "VASP, optB88-vdW single point with band energies (12 atoms, 36 k-points, bands at 99 k-points): 3.2 min on 16 vCPUs (AMD EPYC).", "Together these used 4.0 vCPU-hours."]}}